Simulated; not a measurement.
{"formula": "AgReO4", "space_group": "I4_1/a", "property": "electric field gradients and quadrupole couplings", "method": {"name": "r²SCAN", "program": "dft", "known_error": "In our tests on 74 crystals, 83 quadrupole couplings of various elements lay typically 10% from the measured ones, and within 25% four times in five, though small ones can be far off."}, "notes": ["The gradients are for atoms at rest. Vzz is the tensor's principal value of largest size. A coupling is the size of eQVzz/h, for the isotope's tabulated quadrupole moment Q (Stone, IAEA, INDC(NDS)-0833, 2021). The gradients are calculated with harder PAW data than usual, which can change the gradients at elements other than Re by about a tenth.", "Spin–orbit coupling is left out, which can move the gradients at and beside Re. In our tests it moved some heavy elements' by next to nothing, and Bi's in Bi₂Se₃ by over half.", "The remaining notes are on the crystal's structure and ground state.", "r²SCAN puts Cu's and Ag's filled d levels too high, so such a compound's gap is typically 0.8 to 1.5 eV too narrow, and can close."], "structure": {"origin_choice": 2, "cell": {"a": 5.366, "c": 11.583}, "sites": [["Ag", "4a", 0, 0.25, 0.125], ["Re", "4b", 0, 0.25, 0.625], ["O", "16f", 0.1361, 0.02, 0.7097]], "relaxed_in": "r²SCAN", "starting_structure": "a measured one from the Crystallography Open Database"}, "values": {"sites": {"Ag": {"Vzz_1e21_V_per_m2": -2.45, "asymmetry": 0.0}, "Re": {"Vzz_1e21_V_per_m2": 5.45, "asymmetry": 0.0, "Vzz_axis": "along c", "isotope": "187Re", "quadrupole_coupling_size_MHz": 256, "highest_NQR_line_MHz": 76.7}, "O": {"Vzz_1e21_V_per_m2": 3.47, "asymmetry": 0.48, "isotope": "17O", "quadrupole_coupling_size_MHz": 2.15, "highest_NQR_line_MHz": 0.619}}}, "ground_state": {"method": "r²SCAN", "program": "dft", "energy_above_hull_meV_per_atom": 0, "magnetic_order": "none"}, "notes_on_the_results": {"notes": ["By Löwdin's projections, Re's d orbitals hold 4.59 electrons, and dxy + dx²−y² − (dxz + dyz)/2 − dz² is 0.00, with z along the axis of Vzz. These counts move charge from anions to cations, so they compare only between sites with like neighbours, and to about 0.03 electron. A positive imbalance makes Vzz more positive, but uneven p orbitals, which aren't counted, often outweigh it."]}, "run_times": {"this_property": ["r²SCAN single point with electric field gradients (12 atoms, 245 k-points, 800 eV cutoff): 19 s on 4 vCPUs (AMD EPYC).", "r²SCAN single point (12 atoms, 245 k-points): 9 s on 4 vCPUs (AMD EPYC).", "Together these used 1.9 vCPU-minutes."]}}